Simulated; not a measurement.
{"formula": "BaPtSi3", "space_group": "I4mm", "property": "orbital make-up of the electronic states", "method": {"name": "r²SCAN, with Löwdin's projections of the states", "program": "our DFT code", "known_error": "In our tests on 61 crystals, our DFT code and VASP agreed within 0.05 eV on a centre and 1 point on a share nine times in ten, but another choice of orbitals often changes a share by 10 to 60% of itself, and typically moves a centre by 0.1 eV, or by 0.3 for an early metal's d and 0.7 for a metal's p."}, "notes": ["Our DFT code projects the states on free atoms' orbitals, made orthogonal by Löwdin's method, and our own script averages over energy, so counts and shares are approximate.", "A shell's centre is the mean energy of the middle 80% of its filled states, over all its element's atoms, and its marks are the means around their 10% and 90% points. Its count includes its share of the bonds, so a formally empty shell has one too.", "Energies are from the Fermi level, and states are counted down to −12 eV, or −17 for Ba 5p and Si 3p. A shell may have gaps between its marks, so its centre is a mean and needn't be a level. Weight in a distant band can pull a mark far out, and the centre too.", "Densities of states are of both spins, and are converged to about 5%, except beside narrow peaks and in dips. Those at the Fermi level are averaged over about 0.1 eV, so beside a steep edge they take in its tail.", "The rest of the states lies in shells that aren't named, such as most elements' outer s, or in no orbital, as between the atoms. Most metals' empty p shells aren't projected on, so their neighbours' counts and shares take in part of that weight.", "The empty d shell of Ba is projected on for the shares, and not for the counts.", "The d shell of Ba is wide enough to take in part of the neighbours' states, so its weight at the Fermi level can be too high.", "These states are calculated without spin–orbit coupling, which would split Ba 5p and Pt 5d."], "structure": {"cell": {"a": 4.424, "c": 10.08}, "sites": [["Ba", "2a", 0, 0, 0], ["Pt", "2a", 0, 0, 0.3513], ["Si", "2a", 0, 0, 0.6074], ["Si", "4b", 0, 0.5, 0.2444]], "relaxed_in": "r²SCAN", "starting_structure": "a calculated one from the Materials Project"}, "values": {"filled_shells": {"Ba 5p": {"electrons_per_atom": 5.9, "centre_eV": -13.05, "lower_mark_eV": -13.5, "upper_mark_eV": -10.3}, "Pt 5d": {"electrons_per_atom": 9.0, "centre_eV": -4.14, "lower_mark_eV": -5.9, "upper_mark_eV": -2.2}, "Si 3p": {"electrons_per_atom": 2.9, "centre_eV": -3.61, "lower_mark_eV": -9.1, "upper_mark_eV": -0.8}}, "states_at_the_fermi_level_per_eV_per_atom": 0.33, "mean_states_per_eV_per_atom_in_ranges_from_the_fermi_level": {"−1.5 to 0 eV": 0.42, "−0.3 to 0 eV": 0.33, "0 to 0.3 eV": 0.31, "0 to 1.5 eV": 0.24}, "shares_at_the_fermi_level_percent": {"Si 3p": 57, "Pt 5d": 13, "Ba 5d": 13, "the rest": 18}, "states_at_the_fermi_level_per_eV_per_atom_of_its_element": {"Ba 5d": 0.21, "Pt 5d": 0.21, "Si 3p": 0.31}}, "ground_state": {"method": "r²SCAN", "program": "our DFT code", "energy_above_hull_meV_per_atom": 14, "magnetic_order": "none"}, "notes_on_the_results": {"notes": ["Within 1.5 eV of the Fermi level the density of states, per eV and atom and averaged over about 0.1 eV, is highest (0.56) at −1.10 eV. Within 1.5 eV of the Fermi level it is lowest (0.14) at +1.00 eV."]}, "run_times": {"this_property": ["Our DFT code, r²SCAN single point with density of states, 2 runs (5 atoms, 9×9×9 k-mesh, 16×16×16 k-mesh for the density of states): 24 to 39 s each on 4 vCPUs (AMD EPYC).", "Of these, the runs added for the analysis of the shells used 96 vCPU-seconds.", "Of these, the runs added for the analysis of the Fermi level used 2.6 vCPU-minutes."]}}